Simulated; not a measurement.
{"formula": "Gd5O4(SeO3)2Br3", "space_group": "C2/m", "property": "infrared spectrum", "method": {"name": "r²SCAN, from the harmonic vibrations at Γ and the Born charges, with those charges from Berry phases, and with the electronic permittivity in HSE06", "program": "dft", "known_error": "In our tests of r²SCAN on 200 measured infrared and Raman lines of 41 crystals, half of the frequencies were within 1.6% and nine in ten within 7%, soft ones worst, but no intensity was compared with a measurement; none of those tests was on a magnet."}, "notes": ["In our tests HSE06's electronic permittivity was 5% below the measured one in MnO, and 7 to 25% below PBEsol+U's in four oxides.", "By symmetry, the optical modes are 16Ag + 11Bg, seen in Raman spectra alone; and 12Au + 18Bu, seen in infrared spectra alone.", "Only a few kinds of bond are examined in naming a mode's motion, so it may also stretch others.", "The lines are at their harmonic, transverse frequencies. Stability away from Γ wasn't calculated. Intensities are areas, averaged over directions and for a mole of the formula as it's written. A relative one has the largest as 100, and is null where symmetry forbids the line. Brackets give the direction of the field that is absorbed. Only the main shares of the kinetic energy are given.", "The remaining notes are on the crystal's structure and ground state.", "The gap in r²SCAN is typically 20 to 30% too narrow, by our tests.", "r²SCAN can choose the wrong magnetic order, or give one to a crystal that really has none."], "caution": "Some of these results are doubtful; see the notes after them.", "structure": {"cell": {"a": 12.444, "b": 5.506, "c": 10.126, "beta": 91.77}, "sites": [["Gd", "2a", 0, 0, 0], ["Gd", "4i", 0.2912, 0, 0.1014], ["Gd", "4i", 0.3925, 0, 0.7696], ["Se", "4i", 0.0835, 0, 0.6958], ["Br", "2d", 0, 0.5, 0.5], ["Br", "4i", 0.1796, 0, 0.3623], ["O", "4i", 0.2136, 0, 0.7403], ["O", "8j", 0.0466, 0.2363, 0.7998], ["O", "8j", 0.1463, 0.2533, 0.0579]], "relaxed_in": "r²SCAN", "starting_structure": "a calculated one from the Open Quantum Materials Database"}, "values": {"infrared_active_lines": 30, "strongest_line_cm-1": 328, "its_intensity_km_per_mol": 2160, "total_intensity_km_per_mol": 13008, "highest_polar_longitudinal_frequency_cm-1": 918, "lines": [{"frequency_cm-1": 37, "symmetry": "Au (∥ b)", "relative_intensity": 10, "raman_active": false, "kinetic_energy": "Gd 36%, Br 35%, O 24%"}, {"frequency_cm-1": 48, "symmetry": "Bg", "relative_intensity": null, "raman_active": true, "kinetic_energy": "Br 47%, O 24%, Se 19%"}, {"frequency_cm-1": 52, "symmetry": "Bu (⊥ b)", "relative_intensity": 2, "raman_active": false, "kinetic_energy": "Br 86%"}, {"frequency_cm-1": 67, "symmetry": "Ag", "relative_intensity": null, "raman_active": true, "kinetic_energy": "Br 51%, Gd 29%"}, {"frequency_cm-1": 82, "symmetry": "Bu (⊥ b)", "relative_intensity": 3, "raman_active": false, "kinetic_energy": "Br 75%"}, {"frequency_cm-1": 83, "symmetry": "Au (∥ b)", "relative_intensity": 0, "raman_active": false, "kinetic_energy": "Br 90%"}, {"frequency_cm-1": 90, "symmetry": "Ag", "relative_intensity": null, "raman_active": true, "kinetic_energy": "Gd 38%, Br 32%, Se 17%"}, {"frequency_cm-1": 91, "symmetry": "Bg", "relative_intensity": null, "raman_active": true, "kinetic_energy": "Gd 59%, Br 21%"}, {"frequency_cm-1": 97, "symmetry": "Au (∥ b)", "relative_intensity": 0, "raman_active": false, "kinetic_energy": "Gd 56%, Br 28%"}, {"frequency_cm-1": 98, "symmetry": "Bu (⊥ b)", "relative_intensity": 0, "raman_active": false, "kinetic_energy": "Gd 70%"}, {"frequency_cm-1": 108, "symmetry": "Ag", "relative_intensity": null, "raman_active": true, "kinetic_energy": "Gd 83%"}, {"frequency_cm-1": 111, "symmetry": "Bu (⊥ b)", "relative_intensity": 3, "raman_active": false, "kinetic_energy": "Gd 59%, Br 27%"}, {"frequency_cm-1": 112, "symmetry": "Ag", "relative_intensity": null, "raman_active": true, "kinetic_energy": "Br 65%, Gd 33%"}, {"frequency_cm-1": 117, "symmetry": "Bu (⊥ b)", "relative_intensity": 10, "raman_active": false, "kinetic_energy": "Br 80%, Gd 17%"}, {"frequency_cm-1": 119, "symmetry": "Bu (⊥ b)", "relative_intensity": 2, "raman_active": false, "kinetic_energy": "Gd 75%"}, {"frequency_cm-1": 125, "symmetry": "Ag", "relative_intensity": null, "raman_active": true, "kinetic_energy": "O 44%, Gd 23%, Se 23%"}, {"frequency_cm-1": 130, "symmetry": "Ag", "relative_intensity": null, "raman_active": true, "kinetic_energy": "Gd 66%, Br 27%"}, {"frequency_cm-1": 130, "symmetry": "Au (∥ b)", "relative_intensity": 0, "raman_active": false, "kinetic_energy": "Gd 52%, Se 31%"}, {"frequency_cm-1": 132, "symmetry": "Bu (⊥ b)", "relative_intensity": 1, "raman_active": false, "kinetic_energy": "Br 66%, Gd 31%"}, {"frequency_cm-1": 138, "symmetry": "Bg", "relative_intensity": null, "raman_active": true, "kinetic_energy": "Gd 36%, Se 29%, Br 19%"}, {"frequency_cm-1": 141, "symmetry": "Bu (⊥ b)", "relative_intensity": 1, "raman_active": false, "kinetic_energy": "O 49%, Gd 39%"}, {"frequency_cm-1": 146, "symmetry": "Au (∥ b)", "relative_intensity": 3, "raman_active": false, "kinetic_energy": "Gd 49%, O 36%"}, {"frequency_cm-1": 151, "symmetry": "Bg", "relative_intensity": null, "raman_active": true, "kinetic_energy": "Gd 42%, O 40%"}, {"frequency_cm-1": 158, "symmetry": "Au (∥ b)", "relative_intensity": 0, "raman_active": false, "kinetic_energy": "O 49%, Gd 35%, Br 15%"}, {"frequency_cm-1": 172, "symmetry": "Bg", "relative_intensity": null, "raman_active": true, "kinetic_energy": "O 46%, Gd 46%"}, {"frequency_cm-1": 179, "symmetry": "Ag", "relative_intensity": null, "raman_active": true, "kinetic_energy": "Gd 45%, O 31%, Se 17%"}, {"frequency_cm-1": 192, "symmetry": "Bu (⊥ b)", "relative_intensity": 0, "raman_active": false, "kinetic_energy": "Gd 83%"}, {"frequency_cm-1": 196, "symmetry": "Ag", "relative_intensity": null, "raman_active": true, "kinetic_energy": "Gd 40%, Se 38%, O 20%"}, {"frequency_cm-1": 211, "symmetry": "Bu (⊥ b)", "relative_intensity": 6, "raman_active": false, "kinetic_energy": "Gd 41%, Se 41%, O 15%"}, {"frequency_cm-1": 217, "symmetry": "Ag", "relative_intensity": null, "raman_active": true, "kinetic_energy": "Gd 39%, Se 33%, O 28%"}, {"frequency_cm-1": 223, "symmetry": "Bu (⊥ b)", "relative_intensity": 28, "raman_active": false, "kinetic_energy": "O 42%, Gd 29%, Se 27%"}, {"frequency_cm-1": 253, "symmetry": "Au (∥ b)", "relative_intensity": 13, "raman_active": false, "kinetic_energy": "O 96%", "motion": "turns SeO₃ groups"}, {"frequency_cm-1": 269, "symmetry": "Bg", "relative_intensity": null, "raman_active": true, "kinetic_energy": "O 95%", "motion": "turns SeO₃ groups"}, {"frequency_cm-1": 288, "symmetry": "Au (∥ b)", "relative_intensity": 41, "raman_active": false, "kinetic_energy": "O 95%", "motion": "stretches Gd–O"}, {"frequency_cm-1": 311, "symmetry": "Bg", "relative_intensity": null, "raman_active": true, "kinetic_energy": "O 96%", "motion": "stretches Gd–O"}, {"frequency_cm-1": 321, "symmetry": "Au (∥ b)", "relative_intensity": 52, "raman_active": false, "kinetic_energy": "O 93%", "motion": "stretches Gd–O"}, {"frequency_cm-1": 328, "symmetry": "Bu (⊥ b)", "relative_intensity": 100, "raman_active": false, "kinetic_energy": "O 86%", "motion": "stretches Gd–O"}, {"frequency_cm-1": 342, "symmetry": "Au (∥ b)", "relative_intensity": 16, "raman_active": false, "kinetic_energy": "O 95%", "motion": "stretches Gd–O"}, {"frequency_cm-1": 361, "symmetry": "Bg", "relative_intensity": null, "raman_active": true, "kinetic_energy": "O 94%", "motion": "stretches Gd–O"}, {"frequency_cm-1": 386, "symmetry": "Ag", "relative_intensity": null, "raman_active": true, "kinetic_energy": "O 92%", "motion": "stretches Gd–O"}, {"frequency_cm-1": 397, "symmetry": "Ag", "relative_intensity": null, "raman_active": true, "kinetic_energy": "O 89%", "motion": "bends SeO₃ groups"}, {"frequency_cm-1": 406, "symmetry": "Bg", "relative_intensity": null, "raman_active": true, "kinetic_energy": "O 96%", "motion": "bends SeO₃ groups"}, {"frequency_cm-1": 407, "symmetry": "Bu (⊥ b)", "relative_intensity": 6, "raman_active": false, "kinetic_energy": "O 93%", "motion": "bends SeO₃ groups"}, {"frequency_cm-1": 416, "symmetry": "Au (∥ b)", "relative_intensity": 0, "raman_active": false, "kinetic_energy": "O 93%", "motion": "bends SeO₃ groups"}, {"frequency_cm-1": 421, "symmetry": "Bg", "relative_intensity": null, "raman_active": true, "kinetic_energy": "O 97%", "motion": "stretches Gd–O"}, {"frequency_cm-1": 457, "symmetry": "Bu (⊥ b)", "relative_intensity": 81, "raman_active": false, "kinetic_energy": "O 83%", "motion": "bends SeO₃ groups"}, {"frequency_cm-1": 482, "symmetry": "Ag", "relative_intensity": null, "raman_active": true, "kinetic_energy": "O 92%", "motion": "bends SeO₃ groups"}, {"frequency_cm-1": 494, "symmetry": "Bu (⊥ b)", "relative_intensity": 21, "raman_active": false, "kinetic_energy": "O 92%", "motion": "stretches Gd–O"}, {"frequency_cm-1": 535, "symmetry": "Ag", "relative_intensity": null, "raman_active": true, "kinetic_energy": "O 96%", "motion": "stretches Gd–O"}, {"frequency_cm-1": 554, "symmetry": "Ag", "relative_intensity": null, "raman_active": true, "kinetic_energy": "O 97%", "motion": "stretches Gd–O"}, {"frequency_cm-1": 558, "symmetry": "Bu (⊥ b)", "relative_intensity": 6, "raman_active": false, "kinetic_energy": "O 99%", "motion": "stretches Gd–O"}, {"frequency_cm-1": 620, "symmetry": "Au (∥ b)", "relative_intensity": 70, "raman_active": false, "kinetic_energy": "O 84%, Se 15%", "motion": "stretches Se–O antisymmetrically"}, {"frequency_cm-1": 623, "symmetry": "Bg", "relative_intensity": null, "raman_active": true, "kinetic_energy": "O 85%, Se 15%", "motion": "stretches Se–O antisymmetrically"}, {"frequency_cm-1": 691, "symmetry": "Bu (⊥ b)", "relative_intensity": 61, "raman_active": false, "kinetic_energy": "O 86%", "motion": "stretches Se–O"}, {"frequency_cm-1": 704, "symmetry": "Ag", "relative_intensity": null, "raman_active": true, "kinetic_energy": "O 86%", "motion": "stretches Se–O"}, {"frequency_cm-1": 880, "symmetry": "Bu (⊥ b)", "relative_intensity": 62, "raman_active": false, "kinetic_energy": "O 91%", "motion": "stretches Se–O"}, {"frequency_cm-1": 883, "symmetry": "Ag", "relative_intensity": null, "raman_active": true, "kinetic_energy": "O 91%", "motion": "stretches Se–O"}]}, "ground_state": {"method": "r²SCAN", "program": "dft", "energy_above_hull_meV_per_atom": 0, "magnetic_order": "antiferromagnetic", "kind_of_order_is_decided_in_this_method": false}, "notes_on_the_results": {"notes": ["The second strongest line, at 457 cm⁻¹, is 81% as strong as the strongest, so a small error could make them change places.", "The Born charges, as means over directions and each element's atoms, are 3.98 for Gd, 3.29 for Se, −1.32 for Br and −2.25 for O. A line's dipole needn't follow from the mean Born charges, since their principal values run from 3.10 to 4.80 for Gd, from 2.66 to 3.89 for Se, from −2.27 to −0.90 for Br and from −3.95 to −0.92 for O.", "The remaining notes are on the crystal's structure and ground state.", "The magnetic order is undecided, since the lowest states are too close to rank with confidence."]}, "run_times": {"this_property": ["r²SCAN finite-difference Γ-point phonons with their ground state (40 atoms, 16 k-points, spin-polarised): 26 min on 16 vCPUs (Intel Xeon).", "r²SCAN single point with Berry-phase polarisation, 37 runs (40 atoms, 4×4×4 k-mesh, spin-polarised): 48 s to 3.9 min each on 16 vCPUs, summing to 73 min.", "HSE06 single point (40 atoms, 9 k-points, spin-polarised): 44 s on 16 vCPUs (AMD EPYC).", "HSE06 DFPT permittivity and Born charges with their ground state (40 atoms, 9 k-points, further k-points of its own for the field's response, spin-polarised): 22 min on 32 vCPUs (Intel Xeon).", "Together these used 38 vCPU-hours."]}}